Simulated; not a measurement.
{"formula": "V2WPd", "space_group": "Cmmm", "property": "orbital make-up of the electronic states", "method": {"name": "r²SCAN, with Löwdin's projections of the states", "program": "our DFT code", "known_error": "In our tests on 61 crystals, our DFT code and VASP agreed within 0.05 eV on a centre and 1 point on a share nine times in ten, but another choice of orbitals often changes a share by 10 to 60% of itself, and typically moves a centre by 0.1 eV, or by 0.3 for an early metal's d and 0.7 for a metal's p."}, "notes": ["Our DFT code projects the states on free atoms' orbitals, made orthogonal by Löwdin's method, and our own script averages over energy, so counts and shares are approximate.", "A shell's centre is the mean energy of the middle 80% of its filled states, over all its element's atoms, and its marks are the means around their 10% and 90% points. Its count includes its share of the bonds, so a formally empty shell has one too.", "Energies are from the Fermi level, and states are counted down to −12 eV, or −17 for V 3d and W 5d. A shell may have gaps between its marks, so its centre is a mean and needn't be a level. Weight in a distant band can pull a mark far out, and the centre too.", "Densities of states are of both spins, and are converged to about 5%, except beside narrow peaks and in dips. Those at the Fermi level are averaged over about 0.1 eV, so beside a steep edge they take in its tail.", "The rest of the states lies in shells that aren't named, such as most elements' outer s, or in no orbital, as between the atoms. Most metals' empty p shells aren't projected on, so their neighbours' counts and shares take in part of that weight.", "These states are calculated without spin–orbit coupling, which would split W 5d.", "The remaining notes are on the crystal's structure and ground state.", "r²SCAN can give a metal moments that are too large, or that the real one lacks, and can choose the wrong order."], "values": {"filled_shells": {"V 3d": {"electrons_per_atom": 3.9, "centre_eV": -1.61, "lower_mark_eV": -4.1, "upper_mark_eV": -0.3}, "W 5d": {"electrons_per_atom": 5.0, "centre_eV": -2.67, "lower_mark_eV": -4.5, "upper_mark_eV": -0.9}, "Pd 4d": {"electrons_per_atom": 9.2, "centre_eV": -3.69, "lower_mark_eV": -5.2, "upper_mark_eV": -1.5}}, "states_at_the_fermi_level_per_eV_per_atom": 0.83, "mean_states_per_eV_per_atom_in_ranges_from_the_fermi_level": {"−1.5 to 0 eV": 1.17, "−0.3 to 0 eV": 0.85, "0 to 0.3 eV": 0.8, "0 to 1.5 eV": 0.73}, "shares_at_the_fermi_level_percent": {"V 3d": 64, "Pd 4d": 11, "W 5d": 10, "the rest": 15}, "states_at_the_fermi_level_per_eV_per_atom_of_its_element": {"V 3d": 1.06, "W 5d": 0.34, "Pd 4d": 0.38}}, "structure": {"cell": {"a": 3.179, "b": 4.278, "c": 8.525}, "sites": [["V", "4k", 0, 0, 0.2529], ["W", "2b", 0.5, 0, 0], ["Pd", "2c", 0.5, 0, 0.5]], "relaxed_in": "r²SCAN", "starting_structure": "a calculated one from the Alexandria database"}, "ground_state": {"method": "r²SCAN", "program": "our DFT code", "energy_above_hull_meV_per_atom": 66, "magnetic_order": "antiferromagnetic"}, "notes_on_the_results": {"notes": ["Within 1.5 eV of the Fermi level the density of states, per eV and atom and averaged over about 0.1 eV, is highest (1.40) at −0.90 eV. Within 1.5 eV of the Fermi level it is lowest (0.57) at +0.75 eV."]}, "run_times": {"this_property": ["Our DFT code, r²SCAN single point with density of states (8 atoms, 11×11×11 k-mesh, 21×21×21 k-mesh for the density of states, spin-polarised): 2.4 min on 16 vCPUs (Intel Xeon)."]}}